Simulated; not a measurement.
{"formula": "YFeO3", "space_group": "C2/m", "property": "band gap", "method": {"name": "HSE06, without phonons or spin–orbit coupling", "program": "dft", "known_error": "In our tests on 44 magnetic insulators of 3d metals, HSE06 missed the measured gap, mostly an edge of absorption, by 0.7 eV on average, and was usually too wide."}, "notes": ["Whether the gap is direct is judged in the zone of the magnetic cell, which is twice as large as the crystal's primitive cell and folds its bands.", "Excitations within a partly filled d shell can absorb light far below this gap.", "The remaining notes are on the crystal's structure and ground state.", "r²SCAN+U can choose the wrong magnetic order, or give one to a crystal that really has none."], "values": {"band_gap_eV": 3.16, "gap_type": "indirect", "least_direct_gap_eV": 3.2, "sizes_of_the_largest_moments_within_atomic_spheres_μB": {"Fe": 3.96, "O": 0.19}}, "measured": ["Measured on YFeO3 (Pnma): band gap 2.6 eV.", "Measured on YFeO3 (Pnma): band gap 2.6 eV (n-type electrode).", "Measured on YFeO3 (Pnma): band gap 2.6 eV (n-type).", "Measured on YFeO3 (Pnma): band gap 2.58 eV (indirect, n-type).", "Measured on YFeO3 (Pnma): band gap 2.58 eV."], "structure": {"cell": {"a": 9.534, "b": 4.214, "c": 7.09, "beta": 114.96}, "sites": [["Y", "4i", 0.0528, 0, 0.3016], ["Fe", "4i", 0.3222, 0, 0.9234], ["O", "4i", 0.1612, 0, 0.6404], ["O", "4i", 0.1663, 0, 0.0473], ["O", "4i", 0.4816, 0, 0.8054]], "relaxed_in": "r²SCAN+U (U = 2.5 eV on Fe)", "starting_structure": "a calculated one from the Alexandria database"}, "ground_state": {"method": "r²SCAN+U", "program": "dft", "energy_above_hull_meV_per_atom": 121, "band_gap_eV": 2.18, "magnetic_order": "antiferromagnetic"}, "notes_on_the_results": {"notes": ["The remaining notes are on the crystal's structure and ground state.", "The crystal lies 121 meV per atom above another structure of this formula, a measured one (COD 2101386) in space group Pnma."]}, "run_times": {"this_property": ["HSE06 single point with band energies (20 atoms, 30 k-points, bands at 6 k-points, spin-polarised): 75 s on 16 vCPUs (Intel Xeon)."]}}